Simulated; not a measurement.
{"formula": "CaY", "space_group": "P4/nmm", "property": "magnetic moments under pressure", "method": {"name": "r²SCAN, from cells of slightly less and more volume with the shape and atoms relaxed, at 0 K", "program": "dft", "known_error": "In our tests of r²SCAN on three strongly magnetic metals, the net moment's fall with pressure was within 12% of the measured one in two of them, but three times too small in YFe₂, and in 29 crystals whose d ln m/d ln V was 1 or more, another meta-GGA found no magnetic order in half, and typically differed by a factor of two in the rest."}, "notes": ["The remaining notes are on the crystal's structure and ground state.", "r²SCAN can give a metal moments that are too large, or that the real one lacks, and can choose the wrong order."], "caution": "The crystal's structure or ground state is in some doubt; see the notes after the results.", "values": {"log_moment_slope_with_log_volume": 0.58, "hydrostatic_bulk_modulus_GPa": 25.9}, "structure": {"origin_choice": 2, "cell": {"a": 3.815, "c": 10.426}, "sites": [["Ca", "2c", 0.25, 0.25, 0.1393], ["Y", "2c", 0.25, 0.25, 0.6052]], "relaxed_in": "r²SCAN", "starting_structure": "a calculated one from the Alexandria database"}, "ground_state": {"method": "r²SCAN", "program": "dft", "energy_above_hull_meV_per_atom": 68, "magnetic_order": "ferromagnetic", "kind_of_order_is_decided_in_this_method": false}, "notes_on_the_results": {"notes": ["With 2% less and more volume (steps of 0.02 in ln V), and the shape and atoms relaxed, in the same magnetic order, the pressure changes by +0.53 and −0.50 GPa, which is a bulk modulus of 25.9 GPa. Each 1% of volume changes a by 0.29% and c by 0.42%.", "The integral of the spin density's size, which is 0.33 μB per atom, changes by −1.24% when squeezed and by +1.06% when stretched, so d ln m/d ln V is 0.58. The net moment changes by −0.005 and +0.003 μB per formula unit.", "The remaining notes are on the crystal's structure and ground state.", "Another structure of this formula, one from Alexandria in space group R-3m, lies 23 meV per atom below the crystal.", "The magnetic order is undecided, since the lowest states are too close to rank with confidence."]}, "run_times": {"this_property": ["r²SCAN relaxation in a fixed cell, 5 runs (4 atoms, 1,352 k-points, spin-polarised): from 9 s (1 step) to 37 s (3 steps) on 16 vCPUs, summing to 2.3 min."]}}